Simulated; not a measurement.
{"formula": "Co3Al9Si", "space_group": "P6_3/mmc", "property": "electron–phonon coupling and superconductivity", "method": {"name": "Harmonic phonons and their coupling to the electrons by linear response in r²SCAN, without spin–orbit coupling, and then the isotropic Eliashberg equations, with an assumed μ* of 0.13, the conventional value (arXiv:cond-mat/9604124), which we take at the phonons' root mean square energy", "program": "dft", "known_error": "In our tests on 39 superconductors it gave 0.3 to 5.5 times the measured transition temperature, and typically 1.3 times, on 20 its λ was typically 1.5 times the value inferred from experiment, and a few metals that hardly superconduct, or don't, got transitions of up to 12 K."}, "notes": ["The mesh of phonons stands for a supercell 15 Å wide. The electrons' smearing of 0.4 eV, with which the phonons were calculated, can hide a weak charge-density wave. For the sums over the Fermi surface, the phonons and their coupling were interpolated onto a much denser mesh.", "A transition temperature of zero means that none was found down to 0.1 K.", "The remaining notes are on the crystal's structure and ground state.", "r²SCAN puts the magnetic metals Cr, Fe and Co too low in energy beside many of their compounds, so one that has been made can seem unstable, most of all where that element is among its competing phases."], "caution": "Some of these results are doubtful; see the notes after them.", "structure": {"cell": {"a": 7.39, "c": 7.389}, "sites": [["Co", "6h", 0.1209, 0.2418, 0.25], ["Al", "6h", 0.4594, 0.9188, 0.25], ["Al", "12k", 0.2021, 0.4042, 0.5625], ["Si", "2a", 0, 0, 0]], "relaxed_in": "r²SCAN", "starting_structure": "a guess, made by putting other elements into another crystal's structure, and relaxing or resizing it with learned potentials"}, "values": {"electron_phonon_coupling_lambda": 0.21, "lambda_by_the_element_that_moves": {"Co": 0.06, "Al": 0.14, "Si": 0.01}, "three_lowest_branches_share_of_lambda_percent": 10, "most_strongly_coupled_share_of_the_zone_that_gives_half_of_lambda_percent": 47, "superconducting_temperature_K": 0.0, "superconducting_temperature_at_other_mu_star_K": {"0.10": 0, "0.16": 0}, "superconducting_temperature_anisotropic_K": 0.0, "sommerfeld_coefficient_with_phonon_enhancement_mJ_per_K2_per_mol_of_formula_units": 8.6, "states_of_both_spins_at_fermi_level_per_eV_per_atom": 0.23, "plasma_energy_eV": 3.6, "root_mean_square_fermi_speed_1e6_m_per_s": 0.53, "coupling_weighted_logarithmic_mean_phonon_energy_meV": 28, "coupling_weighted_root_mean_square_phonon_energy_meV": 32, "lambda_times_mean_square_phonon_energy_meV2": 220, "phonon_energy_below_which_half_of_lambda_lies_meV": 30, "highest_phonon_energy_meV": 55}, "ground_state": {"method": "r²SCAN", "program": "dft", "energy_above_hull_meV_per_atom": 8, "magnetic_order": "none"}, "notes_on_the_results": {"notes": ["With an eighth of the points on the mesh for the Fermi surface, λ comes out 1% lower. The full mesh's density of states is within 3% of the converged one. The phonons' own mesh wasn't refined."]}, "run_times": {"this_property": ["r²SCAN single point (26 atoms, 3×3×3 k-mesh): 11 s on 4 vCPUs (Intel Xeon).", "r²SCAN single point (26 atoms, 7×7×7 k-mesh): 15 s on 16 vCPUs (Intel Xeon).", "r²SCAN relaxation (26 atoms, 5×5×5 k-mesh, 2 steps): 6 s on 16 vCPUs (Intel Xeon).", "r²SCAN DFPT electron–phonon coupling with its ground state, Boltzmann resistivity and Eliashberg equations (26 atoms, 4×4×4 k-mesh, 2×2×2 q-mesh, 12×12×12 fine k- and q-mesh): 41 min on 60 vCPUs (Intel Xeon).", "Together these used 41 vCPU-hours."]}}